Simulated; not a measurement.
{"formula": "NbPd12In3", "space_group": "P4/mmm", "property": "Bader charges", "method": {"name": "r²SCAN, with Bader's analysis of the density", "program": "our DFT code", "known_error": "In our tests on over 100 crystals, our DFT code's and VASP's mean charges of an element differed by 0.01 e in the median, and by about 0.3 e at most, in perchlorates, where our DFT code's match a calculation with all the electrons."}, "notes": ["Sites are numbered by element in the order of the structure's list, and are given only where an element's atoms differ by 0.05 e or more.", "A Bader charge is not an oxidation state: in a salt it's usually smaller, and in an alloy it also counts how the atoms share the space.", "Our own script averages the atoms' charges, and gives any maximum of the density on a bond between two like atoms of a non-metal or metalloid to those atoms.", "Electrons between the atoms, as in an electride, count as an atom's unless the density has a maximum there."], "structure": {"cell": {"a": 3.97, "c": 16.04}, "sites": [["Nb", "1a", 0, 0, 0], ["Pd", "1c", 0.5, 0.5, 0], ["Pd", "1d", 0.5, 0.5, 0.5], ["Pd", "2h", 0.5, 0.5, 0.2451], ["Pd", "4i", 0, 0.5, 0.118], ["Pd", "4i", 0, 0.5, 0.3735], ["In", "1b", 0, 0, 0.5], ["In", "2g", 0, 0, 0.2507]], "relaxed_in": "r²SCAN", "starting_structure": "a calculated one from the Alexandria database"}, "values": {"mean_charges_e": {"Nb": 1.55, "Pd": -0.34, "In": 0.83}, "charges_of_unlike_sites_e": {"Pd1": -0.42, "Pd2": -0.3, "Pd3": -0.32, "Pd4": -0.38, "Pd5": -0.29}, "mean_basin_volumes_Å3": {"Nb": 12.6, "Pd": 16.3, "In": 14.7}}, "ground_state": {"method": "r²SCAN", "program": "our DFT code", "energy_above_hull_meV_per_atom": 7, "magnetic_order": "none"}, "run_times": {"this_property": ["Our DFT code, r²SCAN single point with Bader charges (16 atoms, 864 k-points): 38 s on 16 vCPUs (Intel Xeon)."]}}